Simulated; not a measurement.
{"formula": "Tl2CuI2F2", "space_group": "P-1", "property": "band gap", "method": {"name": "HSE06, without phonons or spin–orbit coupling, but for the values that name the coupling", "program": "dft", "known_error": "In our tests on 44 magnetic insulators of 3d metals, HSE06 missed the measured gap, mostly an edge of absorption, by 0.7 eV on average, and was usually too wide."}, "notes": ["Whether the gap is direct is judged in the zone of the magnetic cell, which is twice as large as the crystal's primitive cell and folds its bands.", "That is with the moments along c, and is only an estimate, since a magnet's band edges may be other states in the two methods.", "The remaining notes are on the crystal's structure and ground state.", "r²SCAN binds monovalent Cu in halides too weakly against divalent Cu and the metal, by 0.3 to 0.5 eV for each Cu atom in our tests against measurement. So it makes the real CuCl, CuBr and CuI unstable, and halides with less Cu too stable.", "r²SCAN+rVV10 can choose the wrong magnetic order, or give one to a crystal that really has none."], "values": {"band_gap_eV": 1.61, "gap_type": "indirect", "least_direct_gap_eV": 1.83, "band_gap_with_spin_orbit_eV": 1.52, "sizes_of_the_largest_moments_within_atomic_spheres_μB": {"Cu": 0.67}}, "structure": {"cell": {"a": 4.316, "b": 6.585, "c": 7.017, "alpha": 99.85, "beta": 104.54, "gamma": 105.77}, "sites": [["Tl", "2i", 0.4366, 0.6296, 0.2606], ["Cu", "1a", 0, 0, 0], ["I", "2i", 0.2233, 0.8214, 0.7057], ["F", "2i", 0.095, 0.2642, 0.9273]], "relaxed_in": "r²SCAN+rVV10", "starting_structure": "a calculated one from the Alexandria database"}, "ground_state": {"method": "r²SCAN+rVV10", "program": "dft", "energy_above_hull_meV_per_atom": 24, "band_gap_eV": 0.6, "band_gap_with_spin_orbit_eV": 0.5, "magnetic_order": "antiferromagnetic"}, "notes_on_the_results": {"notes": ["The gap with spin–orbit coupling is HSE06's, less the 0.09 eV that the coupling takes from the gap in r²SCAN+rVV10 on this structure.", "The coupling changes the ground state's gap by at most a third, and on average narrows its direct gaps by under a third of the least one, so the bands are taken not to be inverted by it."]}, "run_times": {"this_property": ["HSE06 single point with band energies (14 atoms, 30 k-points, bands at 9 k-points, spin-polarised): 78 s on 16 vCPUs (Intel Xeon)."]}}